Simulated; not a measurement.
{"formula": "Ni5Pt7", "space_group": "C2", "property": "magnetic moments under pressure", "method": {"name": "r²SCAN, from cells of slightly less and more volume with the shape and atoms relaxed, at 0 K", "program": "dft", "known_error": "In our tests of r²SCAN on three strongly magnetic metals, the net moment's fall with pressure was within 12% of the measured one in two of them, but three times too small in YFe₂, and in 29 crystals whose d ln m/d ln V was 1 or more, another meta-GGA found no magnetic order in half, and typically differed by a factor of two in the rest."}, "notes": ["The values leave out spin–orbit coupling.", "The remaining notes are on the crystal's structure and ground state.", "r²SCAN can give a metal moments that are too large, or that the real one lacks, and can choose the wrong order."], "caution": "Some of these results are doubtful; see the notes after them.", "values": {"log_moment_slope_with_log_volume": 0.52, "hydrostatic_bulk_modulus_GPa": 224}, "structure": {"cell": {"a": 13.147, "b": 5.341, "c": 4.657, "beta": 90.52}, "sites": [["Ni", "2a", 0, 0, 0], ["Ni", "4c", 0.1665, 0.0069, 0.3335], ["Ni", "4c", 0.1684, 0.2541, 0.8335], ["Pt", "2a", 0, 0.4901, 0], ["Pt", "2b", 0, 0.241, 0.5], ["Pt", "2b", 0, 0.7555, 0.5], ["Pt", "4c", 0.1687, 0.7634, 0.847], ["Pt", "4c", 0.1712, 0.5027, 0.3423]], "relaxed_in": "r²SCAN", "starting_structure": "a calculated one from the Alexandria database"}, "ground_state": {"method": "r²SCAN", "program": "dft", "energy_above_hull_meV_per_atom": 48, "magnetic_order": "ferromagnetic"}, "notes_on_the_results": {"notes": ["With 2% less and more volume (steps of 0.02 in ln V), and the shape and atoms relaxed, in the same magnetic order, the pressure changes by +4.72 and −4.22 GPa, which is a bulk modulus of 224 GPa. Each 1% of volume changes a by 0.35%, b by 0.31% and c by 0.34%, and the angles too.", "The integral of the spin density's size, which is 0.68 μB per atom, changes by −1.06% when squeezed and by +1.02% when stretched, so d ln m/d ln V is 0.52. The net moment changes by −0.063 and +0.061 μB per formula unit.", "Its elastic constants didn't settle whether the structure is mechanically stable, and these results are for it with its symmetry kept."]}, "run_times": {"this_property": ["r²SCAN relaxation in a fixed cell, 9 runs (12 atoms, 540 k-points, spin-polarised): from 79 s (1 step) to 3.1 min (4 steps) on 16 vCPUs (AMD EPYC), summing to 23 min."]}}